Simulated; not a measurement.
{"formula": "Zn3Mn3O8", "space_group": "C2/m", "property": "surface energy and band edges", "of": {"face": "(1 1 -1)", "terminations": ["half a plane of Zn, with 2 O at 0.76 Å beneath it as cut", "half a plane of Zn, with Mn2O4 at 1.16 Å beneath it as cut"]}, "method": {"name": "r²SCAN on a slab, with HSE06 for the band edges that are marked so", "program": "dft", "known_error": "Magnets with a gap are untested, and on ten faces of other crystals ionisation energies were on average 0.8 eV too low in r²SCAN and 0.4 eV off in HSE06, and up to 1.7 and 1.1 too low."}, "notes": ["The slab was started in the crystal's magnetic order, and no other was tried at the face.", "The moments are sizes, for each element's outermost atoms, however deep those lie. Each is within a sphere whose radius is about 0.4 of its atom's shortest bond, so a change in that bond at the face changes the value by that alone.", "The cut leaves half of one plane on each side, and a face that ends in a whole plane can have very different values.", "The cut breaks 8.6 Mn–O (1.92 to 2.18 Å) and 8.6 Zn–O (1.95 to 2.11 Å) bonds per nm², for the two new faces together.", "The slab's two sides differ, so its energy and stress are their means, and any pair of numbers is in the order of the terminations.", "The slab's atoms weren't shaken in DFT, so any distortion that orders the orbitals at the face may have been missed. In our tests with a U on six faces whose ions have a choice of orbitals, shaking lowered two surface energies, by 12 and 23%.", "The slab is bare and stoichiometric. A learned potential (PET-OMat) chose its cut and starting positions, from which r²SCAN relaxed it, with its middle held. A reconstruction may have been missed.", "The remaining notes are on the crystal's structure and ground state.", "r²SCAN can choose the wrong magnetic order, or give one to a crystal that really has none."], "caution": "Some of these results are doubtful; see the notes after them.", "values": {"mean_surface_energy_J_per_m2": 0.94, "ionisation_energy_eV": [4.55, 4.42], "electron_affinity_eV": [4.44, 4.32], "ionisation_energy_hse06_eV": [5.69, 5.52], "electron_affinity_hse06_eV": [4.21, 4.04], "mean_tensile_surface_stress_averaged_over_directions_N_per_m": 2.1, "outer_atoms_move_out_from_slab_middle_A": [{"Zn": -1.04}, {"Zn": -0.77}], "moment_within_spheres_of_topmost_atoms_μB": [{"Mn": 3.15}, {"Mn": 3.22}], "their_moment_within_spheres_in_the_crystal_μB": [{"Mn": 3.28}, {"Mn": {"least": 2.6, "greatest": 3.28}}]}, "structure": {"cell": {"a": 10.101, "b": 5.961, "c": 6.005, "beta": 125.58}, "sites": [["Zn", "2a", 0, 0, 0], ["Zn", "4i", 0.3751, 0, 0.6012], ["Mn", "2c", 0, 0, 0.5], ["Mn", "4e", 0.25, 0.25, 0], ["O", "4i", 0.231, 0, 0.7173], ["O", "4i", 0.2466, 0, 0.1988], ["O", "8j", 0.0142, 0.2257, 0.7437]], "relaxed_in": "r²SCAN", "starting_structure": "a guess, made by putting other elements into another crystal's structure, and relaxing or resizing it with learned potentials", "slab": {"atoms": 140, "thickness_A": 21.2, "surface_cell": {"a": 8.22, "b": 8.46, "gamma": 89.4}}}, "ground_state": {"method": "r²SCAN", "program": "dft", "energy_above_hull_meV_per_atom": 18, "magnetic_order": "ferromagnetic", "kind_of_order_is_decided_in_this_method": false}, "notes_on_the_results": {"notes": ["Relaxing forms new Zn–O bonds of 2.05 Å in place of severed ones.", "It moves Zn atoms by up to 1.7 Å, so the values are of a face that has rearranged, and may no longer end as it was cut.", "In r²SCAN+U (U = 1.7 eV on Mn) the crystal has a gap of 0.25 eV. Here it's relaxed and cut without the U, which our slabs keep only for closed shells, or for magnets with a clear gap. The slab's d or f electrons may still have settled in other orbitals than the crystal's, which isn't checked directly.", "Another cut of this face gives 1.0 J/m², as the mean of its two sides.", "The remaining notes are on the crystal's structure and ground state.", "The magnetic order is undecided, since the lowest states are too close to rank with confidence.", "The gap depends on the order: in r²SCAN and on the same k-points, another state, with opposed spins and no net moment, has a gap that is 0.31 eV wider.", "Without a U, the gap in r²SCAN of a compound with moments on an open d shell can be several times too narrow."]}, "run_times": {"this_property": ["The learned potential PET-OMat, first guess at the structure, which DFT may not use (14 atoms): 9 s on 4 vCPUs (AMD EPYC).", "The learned potential PET-OMat, screening and relaxations of candidate slabs, 3 runs (at most 96 atoms): from 2.6 min (1 face) to 5.0 min (12 faces) on 16 vCPUs (Intel Xeon), summing to 11 min.", "r²SCAN single point, 35 runs (spin-polarised): from 10 s (14 atoms, 175 k-points) to 22 min (70 atoms, 100 k-points, cell with vacuum) on 16 vCPUs (Intel Xeon), summing to 2.8 h.", "r²SCAN single point (140 atoms, 49 k-points, spin-polarised, cell with vacuum): 39 min on 32 vCPUs (Intel Xeon).", "r²SCAN relaxation in a fixed cell, 14 runs (spin-polarised, cell with vacuum): from 81 s (42 atoms, 16 k-points, 7 steps) to 26 min (70 atoms, 49 k-points, 11 steps) on 16 vCPUs (Intel Xeon), summing to 91 min.", "HSE06 single point with band energies (14 atoms, 48 k-points, bands at 2 k-points, spin-polarised): 42 s on 16 vCPUs (Intel Xeon).", "r²SCAN single point with band energies, 2 runs (14 atoms, bands at 1 k-point, spin-polarised): 15 s (48 k-points) and 28 s (5×5×5 k-mesh) on 4 vCPUs (Intel Xeon).", "r²SCAN single point with band energies, 5 runs (spin-polarised, cell with vacuum): from 7.8 min (70 atoms, 25 k-points, bands at 38 k-points) to 14 min (140 atoms, 16 k-points, bands at 20 k-points) on 16 vCPUs (Intel Xeon), summing to 59 min.", "HSE06 single point, 6 runs (spin-polarised, cell with vacuum): from 3.9 min (42 atoms, 9 k-points) to 22 min (84 atoms, 6 k-points) on 16 vCPUs (Intel Xeon), summing to 70 min.", "Together these used 126 vCPU-hours.", "These runs were for 6 cuts of its faces together."]}}